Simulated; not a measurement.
{"formula": "MnGeI4", "space_group": "C2/m", "property": "effective masses", "method": {"name": "r²SCAN+U+rVV10 without spin–orbit coupling or phonons, as the bare bands' conductivity masses, averaged over each edge's carriers at 300 K", "program": "The DFT code and BoltzTraP2 26.3.1", "known_error": "We have no test on magnets, whose masses depend strongly on the functional and the U."}, "notes": ["The layers lie in the bc plane.", "A carrier's mass is the harmonic mean over directions.", "The distance to the next band is the least at one k-point, among the states within 0.1 eV of the edge.", "Spin–orbit coupling on its heavy atoms can change the masses markedly.", "The moments are held in their order, which a real crystal may have lost at 300 K. Another order, even of nearly the same energy, can halve or double a heavy mass.", "These masses can depend strongly on the U, and with the same U two codes differed by a quarter in one of our tests. Real carriers in such a crystal may hop as small polarons, which are left out.", "The remaining notes are on the crystal's structure and ground state.", "In our tests on five chlorides and bromides, the gap in r²SCAN with a U was up to 1.5 eV too narrow.", "r²SCAN+U+rVV10 can choose the wrong magnetic order, or give one to a crystal that really has none."], "structure": {"cell": {"a": 15.511, "b": 4.181, "c": 7.278, "beta": 117.81}, "sites": [["Mn", "2a", 0, 0, 0], ["Ge", "2d", 0, 0.5, 0.5], ["I", "4i", 0.1251, 0, 0.799], ["I", "4i", 0.3773, 0, 0.7173]], "relaxed_in": "r²SCAN+U+rVV10 (U = 1.7 eV on Mn)", "starting_structure": "a calculated one from the Alexandria database"}, "values": {"electron_mass_mₑ": 0.43, "electron_masses_by_direction_mₑ": {"along b": 0.23, "at 2° from the normal to the ab plane": 0.51, "at 2° from a": 1.5}, "electron_mass_within_layers_mₑ": 0.33, "electron_density_of_states_mass_mₑ": 0.61, "effective_density_of_conduction_states_at_300_K_per_cm3": 1.2e+19, "distance_to_the_next_conduction_band_of_its_spin_eV": 0.1, "hole_mass_mₑ": 0.93, "hole_masses_by_direction_mₑ": {"at 13° from c": 0.66, "along b": 1.0, "at 13° from the normal to the bc plane": 1.4}, "hole_mass_within_layers_mₑ": 0.81, "hole_density_of_states_mass_mₑ": 1.5, "effective_density_of_valence_states_at_300_K_per_cm3": 4.5e+19, "distance_to_the_next_valence_band_of_its_spin_eV": 0.24}, "ground_state": {"method": "r²SCAN+U+rVV10", "program": "dft", "energy_above_hull_meV_per_atom": 1, "magnetic_order": "antiferromagnetic"}, "notes_on_the_results": {"notes": ["The magnetic cell is twice as large as the crystal's primitive cell. That folds the bands, so the next band can be the same one, brought from another wavevector."]}, "run_times": {"this_property": ["r²SCAN+U+rVV10 single point with band energies, 7 runs (12 atoms, 120 k-points, spin-polarised): from 10 s (bands at 1 k-point) to 1.7 min (bands at 320 k-points) on 16 vCPUs, summing to 5.8 min.", "BoltzTraP2, band interpolation and Boltzmann transport (12 atoms, 12 bands, 812 irreducible k-points): 28 s on 4 vCPUs (Intel Xeon).", "Together these used 94 vCPU-minutes."]}}